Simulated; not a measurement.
{"formula": "RbCeTe2", "space_group": "R-3m", "property": "band gap", "method": {"name": "HSE06, without phonons or spin–orbit coupling", "program": "dft", "known_error": "We have no test on such magnets, and in our tests on 44 magnetic insulators of 3d metals HSE06 missed the measured gap by 0.7 eV on average."}, "notes": ["Whether the gap is direct is judged in the zone of the magnetic cell, which is twice as large as the crystal's primitive cell and folds its bands.", "Spin–orbit coupling, which is left out, splits a partly filled f shell, and may change this gap markedly.", "The remaining notes are on the crystal's structure and ground state.", "r²SCAN leaves the 4f electron of trivalent Ce at the Fermi level, which can make an insulator a metal. A partly filled 4f shell has several states in r²SCAN, and a calculation can end in one that is up to 0.1 eV per atom above the lowest.", "r²SCAN+rVV10 can choose the wrong magnetic order, or give one to a crystal that really has none."], "structure": {"cell": {"a": 4.672, "c": 25.226}, "sites": [["Rb", "3a", 0, 0, 0], ["Ce", "3b", 0, 0, 0.5], ["Te", "6c", 0, 0, 0.236]], "relaxed_in": "r²SCAN+rVV10", "starting_structure": "a measured one from the Crystallography Open Database"}, "values": {"band_gap_eV": 2.27, "gap_type": "indirect", "least_direct_gap_eV": 2.39, "band_gap_with_spin_orbit_eV": null}, "ground_state": {"method": "r²SCAN+rVV10", "program": "dft", "energy_above_hull_meV_per_atom": 0, "band_gap_eV": 1.01, "band_gap_with_spin_orbit_eV": 0.93, "magnetic_order": "antiferromagnetic"}, "notes_on_the_results": {"notes": ["HSE06 with spin–orbit coupling isn't set up here for magnets. The change that the coupling makes in r²SCAN+rVV10 would leave a gap of 2.19 eV, but what it does to this partly filled shell there needn't hold in HSE06."]}, "run_times": {"this_property": ["HSE06 single point with band energies (8 atoms, 30 k-points, bands at 5 k-points, spin-polarised): 4.6 min on 16 vCPUs (AMD EPYC)."]}}